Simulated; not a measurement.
{"formula": "Ca4P2Te", "space_group": "Fd-3m", "property": "electric field gradients and quadrupole couplings", "method": {"name": "r²SCAN+rVV10", "program": "dft", "known_error": "In our tests on 74 crystals, 83 quadrupole couplings of various elements lay typically 10% from the measured ones, and within 25% four times in five, though small ones can be far off."}, "notes": ["The gradients are for atoms at rest. Vzz is the tensor's principal value of largest size. A coupling is the size of eQVzz/h, for the isotope's tabulated quadrupole moment Q (Stone, IAEA, INDC(NDS)-0833, 2021).", "Spin–orbit coupling is left out, which can move the gradients at and beside Te. In our tests it moved some heavy elements' by next to nothing, and Bi's in Bi₂Se₃ by over half.", "The remaining notes are on the crystal's structure and ground state.", "The gap in r²SCAN+rVV10 is typically 20 to 30% too narrow, by our tests."], "structure": {"origin_choice": 2, "cell": {"a": 12.287}, "sites": [["Ca", "32e", 0.2312, 0.2312, 0.2312], ["P", "16c", 0, 0, 0], ["Te", "8b", 0.375, 0.375, 0.375]], "relaxed_in": "r²SCAN+rVV10", "starting_structure": "a calculated one from the Alexandria database"}, "values": {"sites": {"Ca": {"Vzz_1e21_V_per_m2": -0.8, "asymmetry": 0.0, "Vzz_axis": "along ⟨111⟩ (towards a neighbouring Te)", "isotope": "43Ca", "quadrupole_coupling_size_MHz": 0.787, "highest_NQR_line_MHz": 0.169}, "P": {"Vzz_1e21_V_per_m2": -1.32, "asymmetry": 0.0}, "Te": {"Vzz_1e21_V_per_m2": 0.0}}}, "ground_state": {"method": "r²SCAN+rVV10", "program": "dft", "energy_above_hull_meV_per_atom": 77, "magnetic_order": "none"}, "notes_on_the_results": {"notes": ["Among the atoms of Ca, Vzz lies along 4 different directions.", "The remaining notes are on the crystal's structure and ground state.", "The crystal's relaxation began in space group I4_1/amd with 14 atoms in the primitive cell, and ended within 0.03 Å of the higher symmetry of space group Fd-3m.", "The crystal lies 77 meV per atom above another structure of this formula, one built by analogy with a form of Ca₄Sb₂Te, in space group I-42d."]}, "run_times": {"this_property": ["r²SCAN+rVV10 single point with electric field gradients (14 atoms, 5×5×5 k-mesh): 24 s on 4 vCPUs (AMD EPYC)."]}}